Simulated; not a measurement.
{"conductor": "MoSi2 (C11b)", "boundary": "(112)[1-10] symmetric tilt boundary", "disorientation_deg": 60, "guest": "B in place of Si", "series": ["The resistance that guests add to the (112)[1-10] symmetric tilt boundary of MoSi2 (C11b)", "The resistance that B adds to conductors' grain boundaries"], "method": "Landauer transmission at zero bias between two semi-infinite perfect crystals, from plane-wave PAW DFT in our DFT code, in r²SCAN, PBEsol and LAK (the meta-GGA of Lebeda, Aschebrock and Kümmel), all on one structure. The junction's potential comes from a slab of 428 atoms, with about 25 Å or more of each crystal, k-points that span 38 Å or more, a Gaussian smearing of 0.1 eV and no search for lower electronic states. Each crystal's potential comes from a bulk run of its own. The plane waves fade out smoothly around 450 eV in r²SCAN, 300 eV in PBEsol and 570 eV in LAK. The conductance per area, G, is averaged over the electrons' energies at 300 K, with the atoms at rest, and is summed over 821 inequivalent k-points in r²SCAN, which the program refined. With G₁ and G₂ the perfect crystals' ballistic conductances, the specific resistance is 1/G − (1/G₁ + 1/G₂)/2, a formula that takes the arriving electrons' directions to be randomised. 1 fΩ m² is 10⁻¹⁵ Ω m². Those sizes and methods are of the cell with 1.22 guests per nm². The clean boundary has the same cutoffs, in its own repeat.", "structure_found_by": "The clean boundary is flat, ordered and at 0 K. 1,605 trials on interatomic potentials, ranked by the learned potential PET-MAD, proposed its forms, at the crystal's own composition. r²SCAN relaxed the best in a periodic bicrystal, whose boundaries are about 14 Å apart, and this is the lowest that ended soundly, or the simplest that ties with it. It was then set between two perfect crystals at r²SCAN's lattice, which were held at the offset of that bicrystal's grains, and r²SCAN relaxed the 21 Å between them again, in a slab with about 7 Å or more of each. At 1.22 guests per nm², a learned potential proposed the guest's sites, r²SCAN relaxed 6 of them, and the lowest sound one was taken. Every cell was relaxed as a bicrystal with guests at one of its two boundaries, whose grains could part and slide, and then between perfect crystals as the clean one was. The guests are an ordered array, and not a random one. The dilute guest had no moment over 0.1 μB, so no cell has spin.", "tests": "On 15 ordered grain boundaries in 11 conductors, 25 Å of each crystal in the slab changed the resistance by at most 0.5%. Relaxing a region about 10 Å thicker around each of those boundaries changed its resistance by at most 2%. As a second code, SIESTA with TBtrans repeated 200 of our smaller ordered boundaries in PBEsol, on the same structures and by the same formula. Of those, 95 had a guest, and 183 were drawn at random. It gave no result on 2 more. Our DFT code's whole resistance differed from SIESTA's by a median 1.3%, and by at most 20%. In seven null tests, in which the guest was the host's own atom in a shaken supercell, the resistance came within 1.5% of the clean boundary's, and our margin for a real change is twice that. Without the refined run, what the guests add in the main method moved by a median 0.2% of the clean boundary's resistance, and by at most 3%, in 51 cells of 19 cases. A null test at copper's coherent twin was then 3.6% off, so without that run the margin is 7% at a boundary that reflects under a tenth. None of those 51 cells was of this crystal.", "lab_check": "We found no usable measurement of what a known amount of an impurity adds to a boundary's resistance. On elemental metals' clean boundaries this method missed its lab check, as in earlier studies, since real polycrystals resisted up to several times as much.", "the_dilute_site": {"about": "In r²SCAN, PBEsol and RPBE, on r²SCAN's structures, scaled to each method's lattice, at a fixed length and at 0 K. A negative energy favours the boundary over the guest's lowest such site in the bulk. This crystal's defects settle slowly with the cell, but for Si sites at this twin the errors of the bulk's cell and of the boundary's mostly cancel. In 20 tests, twice the area moved such an energy by about 0.04 eV on average (3 to 6% of the mean size), and by 0.2 eV at most. The lab check above isn't of these energies.", "sort": "in place of Si", "distance_from_the_boundary's_plane_A": 0.0, "segregation_energy_eV": {"r²SCAN": -1.34, "PBEsol": -1.31, "RPBE": -1.26}}, "by_coverage": [{"guests_per_nm2": 1.22, "guests'_spacing_along_their_rows_and_between_those_A": [9.1, 9.1], "doubts": ["Some of these results are doubtful; see the notes after them."], "results": {"r²SCAN": {"specific_resistance_fOhm_m2": 19.8, "conductance_per_fOhm_m2": 0.03631, "perfect_crystal's_ballistic_conductance_per_fOhm_m2": 0.13, "percent_of_channels_reflected": 72.0, "program's_estimate_of_the_k_sum's_error_in_the_conductance_percent": 1.0}, "PBEsol": {"specific_resistance_fOhm_m2": 17.2, "conductance_per_fOhm_m2": 0.04145, "perfect_crystal's_ballistic_conductance_per_fOhm_m2": 0.144, "percent_of_channels_reflected": 71.3, "program's_estimate_of_the_k_sum's_error_in_the_conductance_percent": 1.0}, "LAK": {"specific_resistance_fOhm_m2": 24.0, "conductance_per_fOhm_m2": 0.03071, "perfect_crystal's_ballistic_conductance_per_fOhm_m2": 0.116, "percent_of_channels_reflected": 73.6, "program's_estimate_of_the_k_sum's_error_in_the_conductance_percent": 0.9}}, "clean_boundary's_specific_resistance_fOhm_m2": {"r²SCAN": 14.8, "PBEsol": 13.7, "LAK": 16.4}, "added_resistance_fOhm_m2": {"r²SCAN": 5.0, "PBEsol": 3.5, "LAK": 7.6}, "added_as_percent_of_the_clean": {"r²SCAN": 34, "PBEsol": 25, "LAK": 46}, "agreement": "All 3 methods with a value have it raise the resistance, by 25% to 46%.", "in_r²SCAN": {"guest's_neighbours_within_1.25_times_its_shortest_bonds_A": {"Si": [2.08], "Mo": [2.25, 2.25, 2.27, 2.27]}, "widening_over_the_clean_boundary_A": -0.11, "grains'_slide_from_the_start_A": 0.0, "largest_change_in_a_distance_under_3.5_A_from_the_start_A": 0.02, "guest's_Bader_charge_e": -0.97}, "notes_on_the_results": {"doubts": ["In r²SCAN and PBEsol and LAK this cell or the clean one lacks the second, refined self-consistent run, so their difference is less sure.", "That matters more in this crystal. ", "In the transmission's longer slab r²SCAN leaves a force of 0.11 eV/Å on a relaxed atom.", "In r²SCAN, PBEsol and LAK: a crystal has few channels. "]}}], "the_boundary": {"about": "In r²SCAN, for the clean boundary in the periodic bicrystal. A bond joins unlike atoms within 3.28 Å. An atom is disturbed if its neighbours lie, as a root mean square, over a tenth of the shortest bond from their places in either grain.", "lattice_constants_A": [3.202, 3.202, 7.818], "energy_J_m2": 1.623, "excess_volume_A3_per_A2": 0.39, "repeat's_area_A2": 20.5, "the_boundary's_plane_is": "a mirror", "disturbed_atoms_per_nm2": 34.2, "net_bonds_missing_per_nm2": 9.8, "shortest_distances_A": {"bicrystal": {"Mo–Mo": 3.16, "Mo–Si": 2.44, "Si–Si": 2.26}, "bulk": {"Mo–Mo": 3.2, "Mo–Si": 2.6, "Si–Si": 2.58}}}, "structure_at_1.22_guests_per_nm2": {"guest's_place_among_the_atoms_between_counted_from_0": 64, "repeat_in_the_plane_A": [[9.056, 0.0, 0.0], [4.528, 9.0347, 0.0]], "lower_crystal": {"fills_the_heights_below_A": 3.788, "vectors_A": [[0.0, 4.5174, 0.0], [-4.528, 0.0, 0.0], [2.264, 1.1347, 1.9591]], "atoms_A": [["Mo", 1.132, 7.333, 4.11], ["Si", 1.132, 5.064, 5.424], ["Si", 1.132, 2.836, 6.715]]}, "atoms_between_A": [["Mo", 10.188, 7.33, 4.109], ["Mo", 5.66, 7.331, 4.11], ["Mo", 5.66, 2.813, 4.108], ["Mo", 10.188, 2.812, 4.111], ["Si", 7.924, 1.696, 4.754], ["Si", 3.395, 1.696, 4.754], ["Si", 7.923, 6.213, 4.753], ["Si", 3.396, 6.213, 4.753], ["Si", 10.188, 5.058, 5.417], ["Si", 5.66, 5.06, 5.42], ["Si", 5.66, 0.542, 5.416], ["Si", 1.132, 0.543, 5.43], ["Mo", 12.453, 8.463, 6.07], ["Mo", 7.922, 8.463, 6.07], ["Mo", 7.925, 3.943, 6.069], ["Mo", 3.394, 3.943, 6.069], ["Si", 10.188, 2.826, 6.721], ["Si", 5.66, 2.828, 6.713], ["Si", 10.188, 7.344, 6.712], ["Si", 5.66, 7.348, 6.717], ["Si", 7.922, 6.195, 7.391], ["Si", 3.397, 6.195, 7.391], ["Si", 3.393, 1.673, 7.394], ["Si", 7.926, 1.673, 7.394], ["Mo", 5.66, 0.556, 8.003], ["Mo", 5.66, 5.074, 8.006], ["Mo", 10.188, 5.072, 8.008], ["Mo", 1.132, 0.556, 8.039], ["Si", 3.395, 3.957, 8.68], ["Si", 7.924, 3.957, 8.68], ["Si", 7.919, 8.478, 8.691], ["Si", 12.456, 8.478, 8.691], ["Si", 10.187, 7.325, 9.346], ["Si", 5.659, 7.344, 9.353], ["Si", 5.659, 2.813, 9.353], ["Si", 10.187, 2.787, 9.376], ["Mo", 7.924, 6.209, 9.992], ["Mo", 3.395, 6.209, 9.992], ["Mo", 3.394, 1.689, 10.006], ["Mo", 7.925, 1.689, 10.005], ["Si", 5.659, 0.547, 10.519], ["Si", 10.187, 5.063, 10.524], ["Si", 5.66, 5.102, 10.544], ["Si", 1.131, 0.565, 10.687], ["Si", 3.399, 3.945, 11.332], ["Si", 7.92, 3.945, 11.332], ["Si", 7.894, 8.478, 11.362], ["Si", 12.48, 8.478, 11.362], ["Mo", 10.187, 7.33, 11.871], ["Mo", 5.659, 2.809, 11.873], ["Mo", 5.659, 7.307, 11.936], ["Mo", 10.187, 2.826, 11.943], ["Si", 3.371, 1.739, 12.7], ["Si", 7.947, 1.739, 12.7], ["Si", 7.941, 6.262, 12.706], ["Si", 3.377, 6.262, 12.706], ["Si", 5.659, 0.496, 12.919], ["Si", 5.659, 5.001, 12.924], ["Si", 10.187, 5.026, 12.926], ["Mo", 3.381, 3.983, 14.045], ["Si", 1.131, 1.198, 14.045], ["Mo", 7.936, 3.983, 14.045], ["Mo", 7.885, 8.449, 14.045], ["Mo", 12.488, 8.449, 14.045], ["B", 5.659, 8.153, 14.045], ["Si", 10.187, 5.026, 15.165], ["Si", 5.659, 5.001, 15.167], ["Si", 5.659, 0.496, 15.172], ["Si", 7.941, 6.262, 15.385], ["Si", 3.377, 6.262, 15.385], ["Si", 3.371, 1.739, 15.391], ["Si", 7.947, 1.739, 15.391], ["Mo", 10.187, 2.826, 16.148], ["Mo", 5.659, 7.307, 16.154], ["Mo", 5.659, 2.808, 16.218], ["Mo", 10.187, 7.33, 16.22], ["Si", 7.894, 8.478, 16.729], ["Si", 12.48, 8.478, 16.729], ["Si", 3.399, 3.945, 16.759], ["Si", 7.92, 3.945, 16.759], ["Si", 1.131, 0.565, 17.404], ["Si", 5.66, 5.102, 17.547], ["Si", 10.188, 5.063, 17.567], ["Si", 5.66, 0.547, 17.571], ["Mo", 3.394, 1.689, 18.085], ["Mo", 7.925, 1.689, 18.085], ["Mo", 7.924, 6.209, 18.099], ["Mo", 3.395, 6.209, 18.099], ["Si", 10.187, 2.787, 18.715], ["Si", 5.66, 2.813, 18.738], ["Si", 5.66, 7.344, 18.738], ["Si", 10.188, 7.325, 18.745], ["Si", 7.919, 8.478, 19.4], ["Si", 12.456, 8.478, 19.4], ["Si", 3.395, 3.957, 19.411], ["Si", 7.924, 3.957, 19.411], ["Mo", 1.132, 0.556, 20.052], ["Mo", 10.188, 5.072, 20.083], ["Mo", 5.66, 5.074, 20.085], ["Mo", 5.66, 0.556, 20.088], ["Si", 7.926, 1.673, 20.697], ["Si", 3.393, 1.673, 20.697], ["Si", 7.922, 6.195, 20.699], ["Si", 3.397, 6.195, 20.699], ["Si", 10.188, 2.826, 21.369], ["Si", 5.66, 2.828, 21.378], ["Si", 5.66, 7.348, 21.373], ["Si", 10.188, 7.344, 21.378], ["Mo", 12.453, 8.463, 22.021], ["Mo", 7.922, 8.463, 22.021], ["Mo", 3.394, 3.943, 22.022], ["Mo", 7.925, 3.943, 22.022], ["Si", 10.188, 5.058, 22.673], ["Si", 5.66, 5.06, 22.671], ["Si", 1.132, 0.543, 22.661], ["Si", 5.66, 0.542, 22.675], ["Si", 7.924, 1.696, 23.337], ["Si", 3.395, 1.696, 23.337], ["Si", 3.396, 6.213, 23.338], ["Si", 7.923, 6.213, 23.338], ["Mo", 10.188, 7.33, 23.982], ["Mo", 5.66, 7.331, 23.981], ["Mo", 10.188, 2.812, 23.98], ["Mo", 5.66, 2.813, 23.983]], "upper_crystal": {"fills_the_heights_above_A": 24.303, "vectors_A": [[0.0, -4.5174, 0.0], [4.528, 0.0, 0.0], [-2.264, -1.1347, 1.9591]], "atoms_A": [["Mo", 1.132, 0.567, 20.062], ["Si", 1.132, 2.836, 21.376], ["Si", 1.132, 5.064, 22.667]]}}, "run_times": ["r²SCAN relaxation between two leads, in our DFT code (53 atoms): 12 s on one H200.", "r²SCAN relaxation of a bicrystal and its third vector, in our DFT code (168 atoms): 102 s on 32 vCPUs (AMD EPYC).", "r²SCAN relaxation of a bicrystal and its third vector, in our DFT code (168 atoms): 9 s on one H200.", "r²SCAN relaxation between two leads, in our DFT code (212 atoms): 22 s on one H100.", "r²SCAN transmission in our DFT code (428 atoms): 1,456 s on one H100.", "PBEsol transmission in our DFT code (428 atoms): 769 s on one H100.", "LAK transmission in our DFT code (428 atoms): 1,599 s on one H100.", "r²SCAN transmission in our DFT code (107 atoms): 742 s on 32 vCPUs (Intel Xeon).", "PBEsol transmission in our DFT code (107 atoms): 229 s on 32 vCPUs (AMD EPYC).", "LAK transmission in our DFT code (107 atoms): 1,507 s on 32 vCPUs (Intel Xeon)."]}